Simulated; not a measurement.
{"formula": "La8AuAs3Te4", "space_group": "R-3m", "property": "Bader charges", "method": {"name": "r²SCAN+rVV10, with Bader's analysis of the density", "program": "our DFT code", "known_error": "In our tests on over 100 crystals, our DFT code's and VASP's mean charges of an element differed by 0.01 e in the median, and by about 0.3 e at most, in perchlorates, where our DFT code's match a calculation with all the electrons."}, "notes": ["A Bader charge is not an oxidation state: in a salt it's usually smaller, and in an alloy it also counts how the atoms share the space.", "Our own script averages the atoms' charges, and gives any maximum of the density on a bond between two like atoms of a non-metal or metalloid to those atoms.", "Electrons between the atoms, as in an electride, count as an atom's unless the density has a maximum there.", "The values leave out spin–orbit coupling."], "caution": "The crystal's structure or ground state is in some doubt; see the notes after the results.", "structure": {"cell": {"a": 8.895, "c": 22.176}, "sites": [["La", "6c", 0, 0, 0.2589], ["La", "18h", 0.1655, 0.8345, 0.5908], ["Au", "3a", 0, 0, 0], ["As", "9e", 0.5, 0, 0], ["Te", "3b", 0, 0, 0.5], ["Te", "9d", 0.5, 0, 0.5]], "relaxed_in": "r²SCAN+rVV10", "starting_structure": "a calculated one from the Alexandria database"}, "values": {"mean_charges_e": {"La": 1.58, "Au": -1.81, "As": -1.8, "Te": -1.36}, "mean_basin_volumes_Å3": {"La": 23.9, "Au": 38.1, "As": 36.0, "Te": 42.4}}, "ground_state": {"method": "r²SCAN+rVV10", "program": "our DFT code", "energy_above_hull_meV_per_atom": 28, "magnetic_order": "ferromagnetic", "kind_of_order_is_decided_in_this_method": false}, "notes_on_the_results": {"notes": ["The remaining notes are on the crystal's structure and ground state.", "The magnetic order is undecided, since a rougher run with opposed spins, which are slight within the atomic spheres, ended near or below parallel spins and wasn't followed up. DFT often gives a metal weak moments that the real one lacks, so this one's may not be real."]}, "run_times": {"this_property": ["Our DFT code, r²SCAN+rVV10 single point with Bader charges (16 atoms, 432 k-points, spin-polarised): 3.3 min on 16 vCPUs (Intel Xeon)."]}}